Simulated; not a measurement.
{"formula": "PtS2", "space_group": "P-3m1", "property": "point defect", "of": {"defect": "Cl on S's site"}, "method": {"name": "HSE06 supercell at one k-point, with the atoms held where r²SCAN+rVV10 left them after a search in PBEsol, and corrected for its size", "program": "VASP 6.6.1, with our DFT code for the band gap and the permittivities, our DFT code for the step to the valence-band top, and pydefect 0.10.1 for the correction", "known_error": "Twenty donors' levels were 0.13 eV from measured ones on average, but the eight deeper than 0.1 eV were 0.3 off and the worst 1.2. Any check of this hybrid's levels against measurement, here or in the notes, used r²SCAN's step from the supercell's highest filled level to the valence-band top. None was repeated with the hybrid's own step, which is used here. That step is calculated in our DFT code, and is taken to be the same in VASP."}, "notes": ["Charges from +1 to −1 were calculated, in a supercell of 54 atoms whose images lie 10.7 Å apart. There, at one mean-value k-point, away from Γ, VASP relaxed ten defect structures with PBEsol, and then, with r²SCAN+rVV10, the best at each charge that the defect held. A relaxation stops, often at its first step in the second functional, once it is predicted to gain under 4 meV more in the first or 8 meV in the second, and that gain is counted. One that runs out of steps may have up to 50 meV left. The size correction (after Kumagai and Oba) uses a static permittivity of 9.8 to 19.3 by axis.", "Only the nearest neighbours are listed, so longer bonds may be left out."], "caution": "Some of these results are doubtful; see the notes after them.", "structure": {"cell": {"a": 3.552, "c": 5.128}, "sites": [["Pt", "1a", 0, 0, 0], ["S", "2d", "1/3", "2/3", 0.2391]], "relaxed_in": "r²SCAN+rVV10", "starting_structure": "a calculated one from the Open Quantum Materials Database"}, "values": {"host_band_gap_eV": 1.22, "stable_charges": [1, 0], "further_charges_may_be_stable": true, "transition_levels": [{"charges": "+1/0", "above_valence_band_eV": 0.65, "below_conduction_band_eV": 0.57}]}, "ground_state": {"method": "r²SCAN+rVV10", "program": "our DFT code", "energy_above_hull_meV_per_atom": 0, "magnetic_order": "none"}, "notes_on_the_results": {"notes": ["VASP then ran HSE06 on three of the defect's structures and on the perfect cell, with the atoms held. Those are the states that were stable in r²SCAN or might become so, and the hybrid hasn't tested any other charge. The valence-band top is the perfect cell's highest level, moved by HSE06's own step from its k-point to the true top, and the gap of 1.2 eV is HSE06's by our DFT code. These values leave out spin–orbit coupling, which widens the ground state's gap by 0.05 eV. The step from the perfect cell's highest filled level to the valence-band top is 0.23 eV, by two HSE06 runs in our DFT code on r²SCAN+rVV10's structures: the perfect supercell at its one k-point, and the crystal's own cell on a k-mesh. Having only one k-point shifts that level, usually downwards through the exact exchange, and counting the step from it cancels that error.", "A carrier is widely spread in the hybrid. In so small a cell its exchange with itself and the size correction then make its level too deep, so that isn't settled.", "A charge of −1 isn't counted, since its last carriers are probably the band's own, which only so small a cell holds near the defect.", "As the Fermi level rises through the gap, the defect's charge seems to go from +1 to 0, then −1. (+1/0) lies 0.65 eV above the valence-band top and 0.57 eV below the conduction-band bottom. (0/−1) isn't settled, and came out 1.22 eV above the valence-band top and 0.00 eV below the conduction-band bottom.", "Counting from the valence-band top, the study from r²SCAN+rVV10's energies, in the same gap, has (+1/0) at 0.68 eV.", "At a charge of +1, it has 3 Pt at 2.48 Å, where S had 3 Pt at 2.39 Å. At a charge of 0, with one unpaired electron and 72% of the atoms' spin on one Pt and one S, it has 3 Pt at 2.45 to 2.78 Å, where S had 3 Pt at 2.39 Å. At a charge of −1, it has 3 Pt at 2.44 to 2.90 Å, where S had 3 Pt at 2.39 Å, and lies 0.4 Å off the site.", "At a charge of −1 a carrier has a wide orbital, which in so small a cell gains up to 0.13 eV too much by exchange with itself, so it may be bound that much less.", "At a charge of −1 the extra electrons spread widely from each of the search's usual starting structures that settled in PBEsol, whose conduction band lies too low. So three distorted starting structures were relaxed again at a k-point where that band lies 0.35 eV higher. The lowest structure that kept those electrons localised gave no such state back at the usual k-point, with its atoms held. A DX centre isn't ruled out.", "The remaining notes are on the crystal's structure and ground state.", "The crystal's relaxation began in space group C2/m with 3 atoms in the primitive cell, and ended within 0.03 Å of the higher symmetry of space group P-3m1.", "At its size, the gap in r²SCAN+rVV10 is typically 20 to 40% too narrow, by our tests, and can be under half the real one."]}, "run_times": {"this_property": ["Our DFT code, r²SCAN single point, 2 runs (3 atoms): 4 s (240 k-points) and 8 s (864 k-points) on 4 vCPUs.", "Our DFT code, r²SCAN single point with band energies, 3 runs (3 atoms, 450 k-points): from 4 s (bands at 47 k-points) to 7 s (bands at 232 k-points) on 4 vCPUs, summing to 15 s.", "Our DFT code, HSE06 single point with band energies (3 atoms, 288 k-points, bands at 3 k-points): 12 s on 16 vCPUs (AMD EPYC).", "Our DFT code, HSE06 single point (3 atoms, 288 k-points): 9 s on 16 vCPUs (Intel Xeon).", "Our DFT code, r²SCAN single point with band energies (3 atoms, 384 k-points, bands at 4 k-points): 4 s on 4 vCPUs (Intel Xeon).", "Our DFT code, r²SCAN DFPT Γ-point phonons, permittivity and Born charges with their ground state (3 atoms, 450 k-points, 1,323-point k-mesh for the density and further k-points of its own for the field's response): 48 s on 4 vCPUs (Intel Xeon).", "pydefect, finite-size charge corrections, 12 runs: 2 to 3 s each on 4 vCPUs, summing to 28 s.", "Our DFT code, HSE06 single point of the perfect supercell for the step to the valence-band top (54 atoms, 1 k-point): 7 s on 16 vCPUs (Intel Xeon).", "Our DFT code, HSE06 single point with band edges for the step to the valence-band top (3 atoms, 320 k-points): 3 s on 16 vCPUs (Intel Xeon).", "Its runs, timed or not, include those on the perfect crystal, and the semilocal search for the defect's structures."]}}